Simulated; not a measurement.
{"formula": "CaPdF4", "space_group": "I4/mcm", "property": "point defect", "of": {"defect": "F vacancy"}, "method": {"name": "r²SCAN supercell at one k-point, searched from several starting structures in PBEsol, corrected for its size, and set against HSE06's band edges", "program": "VASP 6.6.1, with our DFT code for the band edges and the permittivity, and pydefect 0.10.1 for the correction", "known_error": "Seven anion vacancies' levels were 0.6 eV from measured ones on average; formation energies were 0.5 eV off for Schottky and Frenkel pairs, nearly all in halides, and a like calculation of neutral oxygen vacancies was 0.8 eV off."}, "notes": ["Charges from +1 to −3 were calculated, in a supercell of 60 atoms whose images lie 10.2 Å apart. There, at one mean-value k-point, away from Γ, VASP relaxed 13 defect structures with PBEsol, and then, with r²SCAN, the best at each charge that the defect held. A relaxation stops, often at its first step in the second functional, once it is predicted to gain under 4 meV more in the first or 8 meV in the second, and that gain is counted. One that runs out of steps may have up to 50 meV left. The size correction (after Kumagai and Oba) uses a static permittivity of 5.9 to 6.7 by axis.", "The remaining notes are on the crystal's structure and ground state.", "In our tests on compounds of Rh, Ir, Pd, Pt or Au with oxygen or a halogen, the gap in r²SCAN was typically 30 to 50% narrower than HSE06's, which may itself be too wide."], "caution": "Some of these results are doubtful; see the notes after them.", "values": {"stable_charges": null, "transition_levels": null, "formation_energy_with_fermi_level_at_valence_band_top_eV": null, "formation_energy_with_fermi_level_in_mid_gap_eV": null}, "structure": {"cell": {"a": 5.529, "c": 10.53}, "sites": [["Ca", "4a", 0, 0, 0.25], ["Pd", "4d", 0, 0.5, 0], ["F", "16l", 0.1766, 0.6766, 0.136]], "relaxed_in": "r²SCAN", "starting_structure": "a calculated one from the Materials Project"}, "ground_state": {"method": "r²SCAN", "program": "our DFT code", "energy_above_hull_meV_per_atom": 8, "magnetic_order": "none"}, "notes_on_the_results": {"notes": ["The band edges are HSE06's, by our DFT code, 3.4 eV apart. Aligned by the mean electrostatic potential, HSE06's valence-band top lies 1.12 eV below r²SCAN's, and its conduction-band bottom 0.89 eV above r²SCAN's, whose gap is 1.43 eV with the supercell's settings. Unless it is said below, a deep level stays put while those edges move, so its depth changes by that edge's shift.", "The defect's levels aren't settled, since at a charge of 0, −1, −2 and −3 a run didn't finish or didn't settle.", "The study goes on without counting those runs of the defect, so none of the numbers below is settled. That leaves no calculated state at a charge of −2 and −3, though one there may be stable. It may lie far lower, so any formation energy below may be far too high, and any charge beyond those that were calculated is a guess. As the Fermi level rises through the gap, the defect's charge goes from +1 to 0, then −1. (+1/0) lies 1.17 eV above the valence-band top and 2.26 eV below the conduction-band bottom. (0/−1) lies 3.22 eV above the valence-band top and 0.21 eV below the conduction-band bottom. A missing state could only deepen the donor level.", "At a charge of +1, its nearest Pd (at first 1.99 Å away) moves by under 0.05 Å on average, and its 2 nearest Ca (at first 2.36 Å away) move about 0.2 Å outwards. At a charge of 0, with one unpaired electron and 87% of the atoms' spin on one Pd, its nearest Pd (at first 1.99 Å away) moves about 0.2 Å inwards, and its 2 nearest Ca (at first 2.36 Å away) move about 0.15 Å outwards. At a charge of −1, its nearest Pd (at first 1.99 Å away) moves about 0.4 Å inwards, and its 2 nearest Ca (at first 2.36 Å away) move about 0.1 Å outwards.", "Formation energy, not settled: 2.01 eV with the Fermi level in mid-gap (0.84 eV at the valence-band top and 1.79 eV at the conduction-band bottom), under the conditions of growth that favour the defect most, with a chemical potential, counted from the element at 0 K, of −2.12 eV for F, in equilibrium with elemental Pd and solid PdF₂ from the Materials Project. Under the conditions that favour it least, it costs 0.42 eV more. These energies put the crystal 8 meV per atom above its competing phases of other formulas, which is within the functional's error, so it is taken as level with them, which narrows the chemical potentials' range or fixes them.", "At a charge of +1 the defect can capture an electron from the conduction-band bottom, which frees 2.26 eV. Its luminescence isn't settled, since its levels aren't, so these numbers are only for information. The atoms then move, by 2.8 amu^½ Å in mass-weighted distance, and give 0.95 eV to phonons, so the emission peaks at 1.31 eV. Of that relaxation, 0.36 eV is the correction for the cell's size, mostly for the ions' polarisation beyond it. The motion and its forces are only those within the cell. By the forces that set off that motion, the phonons' mean energy is 50 meV, and so the Huang–Rhys factor is 19. That makes the band 0.51 eV wide at half its height in the cold, and 0.59 eV at 300 K. The two states' parabolas cross 0.45 eV up, which is the classical barrier to capture without light. Any error in HSE06's gap passes into these energies.", "At a charge of 0, −1, −2 and −3 at least one starting structure didn't settle, or rearranged the whole cell, and is left out. (0/−1) lies inside r²SCAN's own conduction band, and is in the gap only if it really stays put while that edge moves to HSE06's.", "The remaining notes are on the crystal's structure and ground state.", "Learned potentials relaxed some other structures of this formula and put them higher, and DFT didn't calculate them, so one may still be lower."]}, "run_times": {"this_property": ["Our DFT code, r²SCAN single point (12 atoms, 75 k-points): 8 s on 4 vCPUs (Intel Xeon).", "Our DFT code, HSE06 single point with band energies (12 atoms, 5×5×5 k-mesh, bands at 2 k-points): 30 s on 16 vCPUs (AMD EPYC).", "Our DFT code, r²SCAN single point with band energies (12 atoms, 147 k-points, bands at 4 k-points): 11 s on 4 vCPUs (Intel Xeon).", "Our DFT code, r²SCAN DFPT Γ-point phonons, permittivity and Born charges with their ground state (12 atoms, 147 k-points, further k-points of its own for the field's response): 25 s on 16 vCPUs (AMD EPYC).", "pydefect, finite-size charge corrections, 7 runs: 1 to 3 s each on 4 vCPUs, summing to 14 s.", "Its runs, timed or not, include those on the perfect crystal, and any on an element, but not those behind its hull of competing phases."]}}